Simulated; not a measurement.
{"material": "amorphous Si₅₈N₄₂ at 2.467 g/cm³", "nominal_atomic_percent": {"N": 42.0, "Si": 58.0}, "how_its_cells_were_made": "Learned potentials (NEPs) cooled 6 melts of about 100 atoms (starting temperature 3300 to 3700 K) at 6 to 26 K/ps, at the stated density. Of several coolings of each, the amorphous one of lowest energy was annealed by the learned potential PET-MAD. The amorphous ones were 6 from NEP89. VASP, in r²SCAN+rVV10 without spin, then relaxed each glass's atoms at 0 K. Springs hindered gas molecules from forming while it was hot. The density is an input. So fast a quench leaves far more dangling bonds than a real film has, and the composition may really crystallise or unmix.", "cell": "Number 6 of 6. One cell's values scatter about the glass's.", "atoms_in_the_cell": {"N": 42, "Si": 58}, "structure": {"method": "A learned potential's quench, last relaxed in r²SCAN+rVV10 by our DFT code.", "cubic_cell_side_angstrom": 11.428, "positions_angstrom": {"N": [[9.71, 6.94, 8.7], [9.51, 1.64, 4.59], [3.62, 9.76, 2.24], [6.59, 1.79, 4.67], [1.82, 2.27, 7.59], [7.03, 7.25, 9.01], [0.25, 4.88, 8.06], [3.63, 11.32, 7.35], [0.86, 10.38, 2.15], [9.82, 6.17, 6.19], [0.82, 11.05, 6.95], [9.62, 0.12, 2.21], [6.31, 8.8, 2.87], [10.9, 10.6, 4.53], [2.33, 10.62, 4.67], [4.65, 2.6, 7.97], [5.72, 0.09, 9.25], [7.87, 11.19, 11.26], [9.35, 8.99, 10.24], [8.91, 0.32, 9.15], [8.04, 10.51, 4.46], [6.79, 0.18, 2.34], [10.66, 3.92, 5.68], [8.33, 2.01, 7.03], [9.41, 10.9, 6.73], [6.37, 11.13, 6.6], [1.03, 8.3, 4.07], [7.93, 4.09, 5.21], [0.94, 2.33, 4.0], [8.93, 4.33, 8.09], [3.83, 1.67, 5.44], [1.26, 6.23, 5.86], [5.14, 8.89, 7.62], [3.15, 1.05, 2.78], [10.77, 10.7, 11.35], [10.99, 8.54, 6.5], [8.04, 8.6, 6.83], [5.12, 10.91, 4.25], [6.98, 2.26, 9.59], [2.38, 8.72, 6.7], [0.7, 1.57, 1.3], [3.99, 6.53, 6.42]], "Si": [[5.21, 10.66, 7.81], [8.12, 0.52, 1.34], [8.41, 5.89, 2.38], [11.07, 2.31, 5.16], [5.46, 0.71, 5.37], [2.78, 2.2, 4.06], [7.86, 2.8, 1.26], [1.46, 5.61, 0.08], [1.07, 7.92, 5.78], [2.29, 10.07, 1.12], [3.6, 10.95, 3.53], [3.87, 2.56, 11.22], [9.73, 4.01, 1.74], [7.89, 10.27, 6.17], [6.15, 5.78, 9.52], [10.54, 5.41, 11.4], [5.26, 1.82, 9.42], [7.34, 0.58, 9.82], [0.39, 1.32, 7.1], [6.98, 5.31, 4.26], [1.42, 7.98, 0.4], [2.86, 4.43, 10.09], [0.38, 2.93, 2.41], [1.8, 4.03, 8.02], [6.59, 7.85, 7.47], [3.26, 4.47, 3.81], [7.34, 6.27, 0.22], [5.54, 3.16, 1.38], [10.17, 5.28, 8.95], [3.42, 1.69, 7.11], [3.7, 7.89, 7.48], [11.16, 0.07, 1.4], [2.44, 1.09, 1.15], [6.53, 1.81, 2.92], [5.68, 6.0, 6.25], [6.6, 10.33, 3.46], [0.72, 7.27, 2.66], [9.61, 7.64, 7.08], [10.66, 8.91, 0.01], [5.18, 5.06, 2.63], [9.3, 10.68, 10.43], [7.67, 3.12, 8.21], [8.53, 7.51, 9.87], [1.55, 5.04, 2.34], [9.48, 11.42, 3.95], [2.37, 10.46, 6.43], [8.08, 2.34, 5.32], [9.14, 4.59, 6.31], [5.73, 4.08, 7.68], [9.51, 0.9, 7.67], [3.99, 6.51, 9.91], [4.91, 8.63, 2.07], [5.02, 6.76, 0.74], [10.88, 10.24, 6.23], [0.91, 10.02, 3.81], [11.36, 5.32, 6.38], [10.06, 7.33, 1.61], [2.76, 5.35, 6.03]]}}, "density": {"method": "It's an input.", "g_per_cm3": 2.47}, "pressure": {"method": "The static pressure at that density, in r²SCAN+rVV10 by our DFT code.", "known_error": "It was within 1.5 GPa of VASP's in 19 films. It depends on the quench, and isn't a prediction of a deposited film's stress.", "gpa": -3.3}, "thermal_conductivity": {"method": "Calculated by the harmonic theory of Allen and Feldman, in r²SCAN+rVV10 without spin, by our plane-wave PAW DFT code. That relaxed the cell's atoms again at its volume, to 0.003 eV/Å, and found its force constants by perturbation theory, at 500 eV and the k-point (¼, ¼, ¼). They were interpolated to 4×4×4 wavevectors, with the long-ranged forces of the Born charges. A mode's diffusivity sums its couplings to the others by the heat flux, and we gave that sum's delta function a Gaussian's standard deviation of 1.5 meV, which is four spacings of the lower half of the modes. The modes have Bose–Einstein statistics, and the structure is frozen at every temperature. Anharmonicity, the long free paths of sound waves, any electrons' heat and a film's interfaces are left out.", "known_error": "It failed its check, and can read far too low. For 17 films of silicon nitride, silicon and carbon at room temperature, it gave a median 0.7 of the measured value, and 0.4 to 1.0 for eight in ten. It told them apart no better than one constant does. Hydrogenated silicon came out at a third of the measured value, and a bulk diamond-like carbon at under a tenth. Three carbon films read 0.8 to 1.5 at room temperature, and 0.4 to 0.9 at 100 K.", "cautions": ["Some of these results are doubtful; see the notes after them."], "at_300_k_w_per_m_k": 0.932, "along_x_y_and_z_at_300_k_w_per_m_k": [1.08, 0.971, 0.744], "by_temperature_w_per_m_k": {"100 K": 0.414, "150 K": 0.621, "200 K": 0.764, "250 K": 0.862, "300 K": 0.932, "400 K": 1.02, "500 K": 1.07, "600 K": 1.1}, "notes_on_the_results": {"cautions": ["In this cell, halving or doubling the Gaussian changes the value at 100 K by 15%."]}}, "dielectric_response": {"method": "Perturbation theory in r²SCAN+rVV10 by our DFT code, on a shifted 2×2×2 mesh, with the ions' part from the harmonic modes at Γ. One soft mode can dominate that part in a cell.", "known_error": "These weren't checked against measurements, and defect levels in a quenched cell's gap can inflate them. In 16 cells the electronic constant was a median 7% above that of a method in VASP, and the static one 11%.", "electronic_dielectric_constant": 7.09, "static_dielectric_constant": 10.2, "mean_born_charges_e": {"N": -2.82, "Si": 2.04}}, "notes_on_the_results": {"remarks": ["The cells that count have small voids, as 2% of their volume lies over 2.5 Å from any atom."]}, "run_times": ["r²SCAN+rVV10 relaxation, perturbation theory with a field and Allen–Feldman sums in our DFT code (100 atoms): 754 s on 16 vCPUs (AMD EPYC)."]}